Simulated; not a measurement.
{"formula": "Ti4V2C3S3", "space_group": "C2/c", "property": "electric field gradients and quadrupole couplings", "method": {"name": "r²SCAN", "program": "dft", "known_error": "In our tests on 74 crystals, none a known magnet or with a U, 83 quadrupole couplings lay typically 10% from the measured ones, but small ones can be far off, and in four salts with nearly degenerate d orbitals Fe's Mössbauer splittings were mostly 1.6 to 3 times too large."}, "notes": ["The gradients are for atoms at rest. Vzz is the tensor's principal value of largest size. A coupling is the size of eQVzz/h, for the isotope's tabulated quadrupole moment Q (Stone, IAEA, INDC(NDS)-0833, 2021). A site's number counts its element's sites in the structure's order.", "The gradients are those of the magnetic state, whose order, uneven filling of the orbitals or slight distortion can give a site a gradient or an asymmetry that the structure's symmetry forbids. Where it makes a site's atoms differ, the largest is given. An NQR line leaves out the hyperfine field of that order, which would split it."], "caution": "Some of these results are doubtful; see the notes after them.", "structure": {"cell": {"a": 9.538, "b": 5.508, "c": 11.462, "beta": 106.05}, "sites": [["Ti", "8f", 0.1165, 0.0828, 0.0999], ["Ti", "8f", 0.2164, 0.0831, 0.4], ["V", "8f", 0.0534, 0.4161, 0.9092], ["C", "4c", 0.25, 0.25, 0], ["C", "8f", 0.083, 0.2508, 0.5], ["S", "4e", 0, 0.9072, 0.25], ["S", "8f", 0.1621, 0.4212, 0.2499]], "relaxed_in": "r²SCAN", "starting_structure": "a calculated one from the Open Quantum Materials Database"}, "values": {"sites": {"Ti1": {"Vzz_1e21_V_per_m2": 0.62, "asymmetry": 0.64, "isotope": "49Ti", "quadrupole_coupling_size_MHz": 3.7, "highest_NQR_line_MHz": 0.759}, "Ti2": {"Vzz_1e21_V_per_m2": 0.61, "asymmetry": 0.66, "isotope": "49Ti", "quadrupole_coupling_size_MHz": 3.62, "highest_NQR_line_MHz": 0.739}, "V": {"Vzz_1e21_V_per_m2": 1.77, "asymmetry": 0.49, "Vzz_axis": "at 58° to its shortest bond (to C)", "isotope": "51V", "quadrupole_coupling_size_MHz": 2.22, "highest_NQR_line_MHz": 0.464}, "C1": {"Vzz_1e21_V_per_m2": 0.41, "asymmetry": 0.05}, "C2": {"Vzz_1e21_V_per_m2": 0.44, "asymmetry": 0.11}, "S1": {"Vzz_1e21_V_per_m2": -2.24, "asymmetry": 0.98, "isotope": "33S", "quadrupole_coupling_size_MHz": 3.75, "highest_NQR_line_MHz": 2.16}, "S2": {"Vzz_1e21_V_per_m2": 2.31, "asymmetry": 0.92, "isotope": "33S", "quadrupole_coupling_size_MHz": 3.88, "highest_NQR_line_MHz": 2.2}}}, "ground_state": {"method": "r²SCAN", "program": "dft", "energy_above_hull_meV_per_atom": 36, "magnetic_order": "antiferromagnetic", "kind_of_order_is_decided_in_this_method": false}, "notes_on_the_results": {"notes": ["By Löwdin's projections, V's d orbitals hold 3.86 electrons, and dxy + dx²−y² − (dxz + dyz)/2 − dz² is +0.09, with z along the axis of Vzz. These counts move charge from anions to cations, so they compare only between sites with like neighbours, and to about 0.03 electron. A positive imbalance makes Vzz more positive, but uneven p orbitals, which aren't counted, often outweigh it.", "At Ti1, Ti2, C1, C2, S1 and S2, a coarser mesh of k-points may change the gradient by up to a quarter, or by 0.04 × 10²¹ V/m² where it is small.", "Where the asymmetry is near 1, Vzz's sign and axis say little.", "The remaining notes are on the crystal's structure and ground state.", "The magnetic order is undecided, since the lowest states are too close to rank with confidence. Only some starts reach its moments, and DFT often gives such a metal moments that the real one lacks, so this one's may not be real."]}, "run_times": {"this_property": ["r²SCAN single point with electric field gradients, 2 runs (24 atoms, spin-polarised): 2.9 min (324 k-points) and 5.9 min (720 k-points) on 16 vCPUs (AMD EPYC).", "r²SCAN single point (24 atoms, 324 k-points, spin-polarised): 3.3 min on 16 vCPUs (AMD EPYC).", "Together these used 3.2 vCPU-hours."]}}